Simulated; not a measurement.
{"formula": "BaZn", "space_group": "Pm-3m", "property": "Bader charges", "method": {"name": "r²SCAN, with Bader's analysis of the density", "program": "our DFT code", "known_error": "In our tests on over 100 crystals, our DFT code's and VASP's mean charges of an element differed by 0.01 e in the median, and by about 0.3 e at most, in perchlorates, where our DFT code's match a calculation with all the electrons."}, "notes": ["A Bader charge is not an oxidation state: in a salt it's usually smaller, and in an alloy it also counts how the atoms share the space.", "Our own script averages the atoms' charges, and gives any maximum of the density on a bond between two like atoms of a non-metal or metalloid to those atoms.", "Electrons between the atoms, as in an electride, count as an atom's unless the density has a maximum there.", "The remaining notes are on the crystal's structure and ground state.", "A real form can lie above another if it is made at high pressure or temperature. DFT can also misrank two forms, as r²SCAN puts rutile above anatase, and hcp Co above bcc."], "caution": "The crystal's structure or ground state is in some doubt; see the notes after the results.", "structure": {"cell": {"a": 4.08}, "sites": [["Ba", "1a", 0, 0, 0], ["Zn", "1b", 0.5, 0.5, 0.5]], "relaxed_in": "r²SCAN", "starting_structure": "a calculated one from the Open Quantum Materials Database"}, "values": {"mean_charges_e": {"Ba": 1.04, "Zn": -1.04}, "mean_basin_volumes_Å3": {"Ba": 31.4, "Zn": 36.5}}, "ground_state": {"method": "r²SCAN", "program": "our DFT code", "energy_above_hull_meV_per_atom": 31, "magnetic_order": "none"}, "notes_on_the_results": {"notes": ["The remaining notes are on the crystal's structure and ground state.", "The crystal's relaxation began in space group Pmma with 4 atoms in the primitive cell, and ended within 0.03 Å of the higher symmetry of space group Pm-3m.", "Another structure of this formula, one built by analogy with a form of SrZn, in space group Pnma, lies 19 meV per atom below the crystal."]}, "run_times": {"this_property": ["Our DFT code, r²SCAN single point with Bader charges (2 atoms, 3,456 k-points): 9 s on 4 vCPUs (Intel Xeon)."]}}